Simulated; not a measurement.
{"formula": "In6WO12", "space_group": "R-3", "property": "pair of antisites", "of": {"defect": "In and W on each other's sites", "charge": 0}, "method": {"name": "r²SCAN supercell, relaxed in a fixed cell", "program": "dft", "known_error": "It wasn't checked against measurement; in seven tests a larger cell changed it by up to 0.34 eV, and may change it by more where the two atoms aren't neighbours or leave their sites."}, "notes": ["Two nearby atoms of unlike elements, from among In and W, were exchanged in a supercell of 114 atoms that repeats every 11.4 Å, and all atoms were relaxed in the fixed cell.", "Only the neutral defect was calculated, though in a crystal with a gap a charged one may cost less.", "The values leave out spin–orbit coupling.", "The remaining notes are on the crystal's structure and ground state.", "The gap in r²SCAN is typically 20 to 30% too narrow, by our tests."], "structure": {"cell": {"a": 9.517, "c": 8.951}, "sites": [["In", "18f", 0.0331, 0.2492, 0.6442], ["W", "3a", 0, 0, 0], ["O", "18f", 0.0167, 0.1766, 0.8813], ["O", "18f", 0.0193, 0.2186, 0.3945]], "relaxed_in": "r²SCAN", "starting_structure": "a measured one from the Crystallography Open Database"}, "values": {"energy_to_exchange_two_nearby_atoms_eV": 1.62}, "ground_state": {"method": "r²SCAN", "program": "dft", "energy_above_hull_meV_per_atom": 7, "magnetic_order": "none"}, "notes_on_the_results": {"notes": ["The cheapest pair is In–W (3.89 Å), whose exchange takes 1.62 eV.", "The mean distance to the atoms that were nearest to each site goes from 2.19 to 1.94 Å with W on In's site (6 O, which end at 1.84 to 2.14 Å) and from 1.93 to 2.17 Å with In on W's site (6 O, which end at 2.12 to 2.33 Å). The distances that shorten by 0.4 Å or more, to under 3.6 Å, are 2 In–O from 2.82 to 2.29 Å, 3 In–O from 2.82 to 2.37 Å, 1 O–O from 3.07 to 2.57 Å, 1 O–O from 3.30 to 2.80 Å, 1 O–O from 3.46 to 3.06 Å and 1 O–O from 4.05 to 3.23 Å.", "The crystal's gap in r²SCAN is 2.71 eV, and the swap leaves no level deep in it, and no free electrons or holes. Its filled levels lie up to about 0.3 eV above the valence band.", "A learned potential (PET-OMat) gave DFT its first guesses, and found no other low minimum by pushing the atoms around this pair, leaving aside any in which it goes back. Also relaxed: In–W (3.55 Å), 0.08 eV higher."]}, "run_times": {"this_property": ["The learned potential PET-OMat, relaxations of a supercell with an antisite pair (114 atoms, 2 defect positions): 1.8 min on 16 vCPUs (AMD EPYC).", "r²SCAN relaxation in a fixed cell, 3 runs (114 atoms, 4 k-points): from 35 s (6 steps) to 50 s (7 steps) on 16 vCPUs (AMD EPYC), summing to 2.2 min.", "r²SCAN single point, 6 runs (114 atoms): from 39 s (4 k-points, spin-polarised) to 62 s (12 k-points) on 16 vCPUs (AMD EPYC), summing to 5.1 min.", "r²SCAN single point, 2 runs (19 atoms): 7 s (24 k-points) and 12 s (72 k-points) on 4 vCPUs (AMD EPYC).", "Together these used 2.4 vCPU-hours.", "Its runs, timed or not, include those on the perfect crystal."]}}